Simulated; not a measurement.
{"formula": "AgGa3As2Se2", "space_group": "P-4m2", "property": "spin–orbit splittings at the band edges", "method": {"name": "r²SCAN with spin–orbit coupling", "program": "dft", "known_error": "In our tests on 11 semiconductors with no atom heavier than tellurium, r²SCAN's split-off energies were typically 5% under the measured ones (in Carrier and Wei, arXiv:cond-mat/0403409), while its gaps are usually too narrow, and its spin splittings have had only one test against measurement (Sakano et al., arXiv:1205.3005)."}, "notes": ["The bands, and so the gap, were made self-consistent with spin–orbit coupling, with no atom moved.", "The remaining notes are on the crystal's structure and ground state.", "r²SCAN puts Cu's and Ag's filled d levels too high, so such a compound's gap is typically 0.6 to 1.1 eV too narrow, and can close."], "caution": "Some of these results are doubtful; see the notes after them.", "structure": {"cell": {"a": 3.992, "c": 11.976}, "sites": [["Ag", "1a", 0, 0, 0], ["Ga", "1d", 0, 0, 0.5], ["Ga", "2f", 0.5, 0.5, 0.2637], ["As", "2g", 0, 0.5, 0.3814], ["Se", "2g", 0, 0.5, 0.855]], "relaxed_in": "r²SCAN", "starting_structure": "a calculated one, made by putting other elements into a structure from the Materials Project or the Crystallography Open Database and relaxing it with the learned potential PET-OMat"}, "values": {"r²SCAN_gap_without_the_coupling_eV": 0.45, "r²SCAN_gap_with_the_coupling_eV": 0.38, "valence_top_at": "Γ", "conduction_bottom_at": "Γ", "valence_spin_splitting_meV": 0, "valence_spin_splitting_coefficient_α_eV_Å": 0.07, "conduction_spin_splitting_meV": 1, "conduction_spin_splitting_coefficient_α_eV_Å": 0.17}, "ground_state": {"method": "r²SCAN", "program": "dft", "energy_above_hull_meV_per_atom": 17, "magnetic_order": "none"}, "notes_on_the_results": {"notes": ["r²SCAN's gap with the coupling, 0.38 eV, is well under HSE06's with spin–orbit coupling, 0.88, which can make the spin splittings many times too large.", "Without the coupling, neither edge is a threefold level that lies clear of the other bands, so no split-off energy is given.", "Spins at the valence edge: the band's two branches lie within 1 meV of each other. Near Γ they part by 2αk, with a linear coefficient α of 0.07 eV Å across [0 0 1] and next to nothing along it. The two branches carry next to no spin.", "Spins at the conduction edge: the band's two branches lie within 1 meV of each other. Near Γ they part by 2αk, with a linear coefficient α of 0.17 eV Å across [0 0 1] and next to nothing along it. The spins turn the opposite way to k as k goes round the point, in Dresselhaus's pattern. Their component along any one axis makes up at most 50% of their squared length, with each direction of k weighted by its splitting squared."]}, "run_times": {"this_property": ["r²SCAN+SOC single point with band energies (8 atoms, 100 k-points, with a search for the band edges): 1.7 min on 16 vCPUs (AMD EPYC)."]}}